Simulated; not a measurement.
{"formula": "Rb2S", "space_group": "P6_3/mmc", "property": "relaxed structure and formation energy", "method": {"name": "r²SCAN+rVV10", "program": "dft", "known_error": "On compounds with a large volume per atom in our tests, it missed measured formation enthalpies by 0.06 eV per atom and volumes by 1.7% on average. Its competing phases and elements may have used one too. Put on one zero, their energies agreed within 0.13 meV per atom in nine of ten, but about one magnetic run in fifty ended in another state."}, "notes": ["A learned potential took the relaxation's first steps, and DFT finished it. No distortion of lower symmetry was looked for, except any that an order of spins or orbitals brings, so the crystal may be unstable against one.", "The hull is built from a list of measured and predicted phases of these elements, in the same method. Most of those were relaxed by a learned potential and then loosely by DFT, which in a few left the potential's cell as it was.", "A label such as Rb1 counts that element's sites, in the structure's order.", "The formation energy is relative to bcc Rb and orthorhombic S₈.", "A real form can lie above another if it is made at high pressure or temperature. DFT can also misrank two forms, as r²SCAN puts rutile above anatase, and hcp Co above bcc.", "The gap in r²SCAN+rVV10 is typically 20 to 30% too narrow, by our tests."], "values": {"formation_energy_eV_per_atom": -1.198, "energy_above_hull_meV_per_atom": 29, "cohesive_energy_eV_per_atom": 2.78, "band_gap_eV": 2.72, "gap_is_direct": true, "least_direct_gap_eV": 2.72, "density_g_per_cm3": 3.55, "volume_Å3_per_atom": 31.63, "magnetic_order": "none", "dimensions_of_bonding": 3, "is_polar": false, "nearest_neighbours_Å": {"Rb–S": 3.18, "Rb–Rb": 3.62}, "neighbours": {"Rb1": "8 Rb (2 at 3.62 and 6 at 3.66 Å) and 6 S at 3.66 Å [RbS₆ octahedron, angles 82 to 98°]", "Rb2": "5 S (3 at 3.18 and 2 at 3.62 Å) and 6 Rb at 3.66 Å [RbS₅ trigonal bipyramid]", "S": "11 Rb (3 at 3.18, 2 at 3.62 and 6 at 3.66 Å)"}, "lowest_mixture_of_other_formulas": [{"formula": "Rb2S2", "space_group": "P-62m", "share_of_atoms": 0.533, "formation_energy_eV_per_atom": -1.103, "structure_is_from": "the Materials Project"}, {"formula": "Rb6S", "space_group": "P-31m", "share_of_atoms": 0.467, "formation_energy_eV_per_atom": -0.463, "structure_is_from": "Alexandria"}], "energy_above_that_mixture_meV_per_atom": -394}, "measured": ["Measured on Rb2S (antifluorite, Fm-3m): cohesive energy 189 kcal/mol.", "Measured on Rb2S (Fm-3m): cohesive energy 192 kcal/mol (298 K).", "Measured on Rb2S (Fm-3m): cohesive energy 2.75 eV per atom (heats of formation).", "Measured on Rb2S (Fm-3m): density 2912 kg/m³, or 2.912 g/cm³ (298 K).", "Measured on Rb2S (Fm-3m): density 2.9 g/cm³.", "Measured on Rb2S (Fm-3m): formation enthalpy -83.2 kcal/mol (298 K).", "Measured on Rb2S (Fm-3m): formation enthalpy -362 kJ/mol (298 K, thermochemical tables).", "Measured on Rb2S (Fm-3m): volume 37.31 Å³/atom (diffraction)."], "structure": {"cell": {"a": 5.501, "c": 7.243}, "sites": [["Rb", "2a", 0, 0, 0], ["Rb", "2c", "1/3", "2/3", 0.25], ["S", "2d", "1/3", "2/3", 0.75]], "relaxed_in": "r²SCAN+rVV10", "before_relaxation": {"source": "a calculated one from the Materials Project", "space_group": "P6_3/mmc", "cell": {"a": 5.56, "c": 7.757}, "sites": [["Rb", "2a", 0, 0, 0], ["Rb", "2c", "1/3", "2/3", 0.25], ["S", "2d", "1/3", "2/3", 0.75]]}}, "notes_on_the_results": {"notes": ["The crystal lies 29 meV per atom above another structure of this formula, a measured one (COD 9009068) in space group Fm-3m. That structure has a formation energy of −1.227 eV per atom and 38.6 Å³ per atom, and is listed with 3 atoms in its primitive cell. On its own mesh of k-points, that structure's gap is 2.3 eV in r²SCAN+rVV10.", "The relaxed crystal is itself among the listed phases, one from the Materials Project, and the Materials Project or the COD lists a sample in its space group.", "No moments survive from a start with parallel spins.", "The band gap is direct, at Γ."]}, "run_times": {"relaxation_and_ground_state": ["r²SCAN+rVV10 single point, 2 runs (6 atoms): 6 s (48 k-points, spin-polarised) and 7 s (245 k-points) on 4 vCPUs (AMD EPYC).", "r²SCAN+rVV10 relaxation (6 atoms, 48 k-points, 5 steps): 10 s on 4 vCPUs (AMD EPYC).", "r²SCAN+rVV10 single point with band energies, 2 runs (6 atoms, 4×4×4 k-mesh): 5 s (bands at 3 k-points) and 9 s (bands at 48 k-points) on 4 vCPUs (AMD EPYC).", "Together these used 2.5 vCPU-minutes."]}}